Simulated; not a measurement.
{"formula": "CsCdAsSe3", "space_group": "P2_1/c", "property": "electric field gradients and quadrupole couplings", "method": {"name": "r²SCAN+rVV10", "program": "dft", "known_error": "In our tests on 74 crystals, 83 quadrupole couplings of various elements lay typically 10% from the measured ones, and within 25% four times in five, though small ones can be far off."}, "notes": ["The gradients are for atoms at rest. Vzz is the tensor's principal value of largest size. A coupling is the size of eQVzz/h, for the isotope's tabulated quadrupole moment Q (Stone, IAEA, INDC(NDS)-0833, 2021). A site's number counts its element's sites in the structure's order.", "The remaining notes are on the crystal's structure and ground state.", "The gap in r²SCAN+rVV10 is typically 20 to 30% too narrow, by our tests."], "caution": "Some of these results are doubtful; see the notes after them.", "structure": {"cell": {"a": 10.377, "b": 6.886, "c": 14.674, "beta": 132.18}, "sites": [["Cs", "4e", 0.1169, 0.207, 0.1818], ["Cd", "4e", 0.4818, 0.1714, 0.1425], ["As", "4e", 0.4027, 0.6441, 0.0321], ["Se", "4e", 0.2085, 0.1148, 0.4719], ["Se", "4e", 0.2535, 0.6848, 0.3446], ["Se", "4e", 0.3387, 0.6533, 0.6341]], "relaxed_in": "r²SCAN+rVV10", "starting_structure": "a measured one from the Crystallography Open Database"}, "values": {"sites": {"Cs": {"Vzz_1e21_V_per_m2": -3.33, "asymmetry": 0.81, "isotope": "133Cs", "quadrupole_coupling_size_MHz": 0.276, "highest_NQR_line_MHz": 0.055}, "Cd": {"Vzz_1e21_V_per_m2": 6.08, "asymmetry": 0.91}, "As": {"Vzz_1e21_V_per_m2": -17.4, "asymmetry": 0.43, "Vzz_axis": "at 57° to its shortest bond (to Se)", "isotope": "75As", "quadrupole_coupling_size_MHz": 131, "highest_NQR_line_MHz": 67.3}, "Se1": {"Vzz_1e21_V_per_m2": 36.1, "asymmetry": 0.7}, "Se2": {"Vzz_1e21_V_per_m2": 35.3, "asymmetry": 0.69}, "Se3": {"Vzz_1e21_V_per_m2": 26.0, "asymmetry": 0.51}}}, "ground_state": {"method": "r²SCAN+rVV10", "program": "dft", "energy_above_hull_meV_per_atom": 0, "magnetic_order": "none"}, "notes_on_the_results": {"notes": ["By Löwdin's projections, As's p orbital along the axis of Vzz holds 1.16 electrons, and the two across it 0.88 each on average. These counts move charge from anions to cations, so they compare only between sites with like neighbours, and to about 0.03 electron. In our tests such counts followed large changes of a gradient, but not always those of about 10%.", "Where the asymmetry is near 1, Vzz's sign and axis say little."]}, "run_times": {"this_property": ["r²SCAN+rVV10 single point with electric field gradients (24 atoms, 54 k-points): 26 s on 16 vCPUs (AMD EPYC).", "r²SCAN+rVV10 single point (24 atoms, 54 k-points): 40 s on 16 vCPUs (AMD EPYC).", "Together these used 18 vCPU-minutes."]}}